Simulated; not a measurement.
{"film": "amorphous In–Ga–Zn oxide (In:Ga:Zn = 3:1:1)", "defect": "one added H", "method": "Plane-wave PAW DFT in VASP 6.6.1, with the potentials In_d, Ga_d_GW, Zn, O and H, at 450 eV, in a periodic amorphous cell of about 72 metal atoms, made self-consistent at the one k-point (¼, ¼, ¼). Each run begins with a rough one in PBEsol, which in a charged cell gives a BRMIX warning, as it starts from neutral atoms. Every run is a single point at a structure that r²SCAN relaxed in our DFT code, in a cell that a learned potential had quenched. A defect's structure is a minimum from a search about one site. It needn't be the lowest there, nor its charge the stable one. The cell has one defect for about 100 O, and a uniform background cancels any charge. Its O are matched to the perfect film's by the least movement, which also names any vacant site, and a distance from the defect is from the nearest of that site and its H. r²SCAN and LAK are meta-GGAs, and HSE06 is a screened hybrid. A quadrupole coupling, as NMR sees it, is C_Q = eQV_zz/h, where V_zz is the largest principal value in size of the electric field gradient at the nucleus, with the atoms at rest and no spin. η is that tensor's asymmetry, from 0 to 1, and near 1 the sign of C_Q means little. Q is 2.85783 for ²H, −25.58 for ¹⁷O, 772 for ¹¹⁵In, 107 for ⁷¹Ga and 122 for ⁶⁷Zn, in mb (Pyykkö, Mol. Phys. 116, 1328, 2018), the last good to 8%. The cores are frozen, so their polarisation is left out. The atoms described are any H, any hydroxyl's O, the nearest metal to any H on metal and, where electrons are trapped, the nearby metal or pair of metals whose spheres gain most s electrons in r²SCAN. Beside an H, those must also match the metals that hold the electrons in our DFT code. If that leaves no O or no metal, the most changed one is added, which is that within 4 Å whose 1s level the defect moves most, up or down. In, Ga and Zn count as bonded to O within 2.65, 2.35 and 2.5 Å, and to H within 2.45, 2.2 and 2.25, and H to O within 1.3.", "film's_making": "The film is modelled by 8 cubic, periodic and stoichiometric cells of 168 atoms, with no surface and no hydrogen of their own. A learned potential cooled each from a melt, at 10 K/ps from 1,900 to 700 K, at no pressure. r²SCAN relaxed the cells to zero pressure, though a cube keeps a shear stress of about 1 GPa, and aged them: it put a vacancy (neutral, and +2) or a proton at each O, or a hydride beside each metal atom, relaxed, undid that and relaxed again, and kept any form that was over 0.04 eV lower with no O–O or metal–metal bond. A wider search can still find lower ones. A sputtered or ALD film isn't made so, and its structure may differ.", "known_errors": "Against PySCF's r²SCAN with all electrons in 11 small molecules, the gradients at In, Ga and Zn were on average 10 to 12% too small with the usual potentials, and 2 to 4% with semicore ones, which free the next s and p shells. With either they were about 4% too small at O, and 3% too large at H. In four cells of amorphous InGaZnO₄, semicore potentials raised In's by 10%, Ga's by 9% and Zn's by 4%. No value here is corrected for that. In five defects' cells with the usual potentials, a cutoff of 600 eV or four k-points moved an element's in r²SCAN by under 1% on average. No larger cell was tried, and no second code has repeated a film.", "lab_check": "Against seven measured couplings of Zn, Ga and O in crystalline oxides and hydroxides, r²SCAN's median miss was 20%, which misses our bar of 15%, LAK's 20% and HSE06's 18%. r²SCAN's were 20 to 26% too small at three Ga, 43% at the one Zn, and up to 17% too large at three O. With semicore potentials, which we tried afterwards, its median miss was 18%. We found none at In or H, or in a film.", "series": "Quadrupole couplings: added H atoms in amorphous In–Ga–Zn oxide (In:Ga:Zn = 3:1:1)", "cell": {"name": "cell 7, site 151", "atoms_with_no_defect": "In42 Ga14 Zn14 O98", "side_Å": 12.91, "film's_density_g/cm³": 6.27}, "charge": "−1", "hydrogen_is": "H on metal", "atoms_within_4_Å_of_the_defect_or_described_below,_by_their_numbers_in_this_cell,_xyz_in_Å": "H 168: 0.00 0.00 0.00; In 7: -0.86 0.82 1.39; In 35: -0.43 1.31 -1.82; O 146: -2.20 1.27 -0.42; O 80: 0.91 2.34 -0.57; O 117: -0.03 -2.58 -0.13; In 8: 1.42 -1.78 -1.42; O 130: 0.61 -0.25 -2.65; O 151: 1.46 1.23 2.18; O 145: 2.83 -0.36 -0.63; O 150: -0.61 -0.66 2.81; In 5: 2.60 1.44 0.42; O 105: -2.42 -1.59 0.80; Ga 50: -1.78 -2.58 -0.62; In 11: 1.39 -0.82 3.06; Ga 44: -3.55 0.06 0.31; Ga 43: -1.67 -2.17 2.45; O 154: -1.15 2.38 2.71; O 98: -3.17 0.64 2.03; O 76: -2.16 -2.13 -2.38; O 108: -2.09 0.34 -3.28; Zn 64: -0.85 -1.36 -3.59", "about_this_form": ["This form came from a search for H on metal, which usually isn't the lowest at this charge: in r²SCAN a hydroxyl beside a metal–metal bond is often lower."], "nuclei": [{"nucleus": "²H of atom 168", "is": "an H on metal", "neighbours_(and_how_many_O_each_metal_has)": "In at 1.83 Å (5 O), In at 2.29 Å (5 O); nearest O at 2.57 and 2.58 Å", "C_Q_MHz": {"r²SCAN": 0.042, "LAK": 0.044, "HSE06": 0.043}, "η": {"r²SCAN": 0.34, "LAK": 0.34, "HSE06": 0.35}}, {"nucleus": "¹⁷O of atom 80", "is": "the most changed O within 4 Å", "neighbours_(and_how_many_O_each_metal_has)": "Zn at 1.95 Å (4 O), In at 2.11 Å (5 O), In at 2.15 Å (5 O)", "from_the_defect_Å": 2.57, "in_the_perfect_film": "Zn at 2.16 Å (4 O), In at 2.20 Å (6 O), In at 2.26 Å (5 O), In at 2.27 Å (6 O)", "moved_from_there_Å": 0.46, "in_the_perfect_film_in_r²SCAN": {"C_Q_MHz": 2.15, "η": 0.64}, "C_Q_MHz": {"r²SCAN": 4.23, "LAK": 3.83, "HSE06": 4.5}, "η": {"r²SCAN": 0.85, "LAK": 0.87, "HSE06": 0.85}}, {"nucleus": "¹¹⁵In of atom 7", "is": "the nearest metal to an H on metal", "neighbours": "O at 2.06, 2.07, 2.29, 2.40 and 2.49 Å; H at 1.83 Å; nearest metal Ga at 2.99 Å", "from_the_defect_Å": 1.83, "in_the_perfect_film": "O at 2.03, 2.05, 2.17, 2.27, 2.37 and 2.64 Å; nearest metal Ga at 3.18 Å", "moved_from_there_Å": 0.37, "in_the_perfect_film_in_r²SCAN": {"C_Q_MHz": 207, "η": 0.3}, "C_Q_MHz": {"r²SCAN": 343, "LAK": 341, "HSE06": 357}, "η": {"r²SCAN": 0.8, "LAK": 0.81, "HSE06": 0.81}}], "other_atoms_within_4_Å": {"columns": "the atom (and its neighbours), its distance from the defect in Å, C_Q in MHz in the perfect film in r²SCAN, the same here in r²SCAN, LAK and HSE06, and η here in r²SCAN", "rows": ["In 35 (5 O and 1 H, was 6 O) 2.29 -345 267 264 280 0.82", "O 146 (In3Ga) 2.57 -1.99 -3.34 -3.21 -3.48 0.16", "O 117 (In2Ga) 2.59 5.37 5.33 4.99 5.55 0.46", "In 8 (6 O) 2.68 150 178 177 185 0.29", "O 130 (In3Zn) 2.73 2.76 2.89 2.69 3.06 0.26", "O 151 (In4) 2.90 -2.14 2.84 2.71 2.95 0.53", "O 145 (In4) 2.92 -1.83 -1.58 -1.43 -1.70 0.53", "O 150 (In2Ga) 2.95 5.36 3.09 2.71 3.33 0.80", "In 5 (5 O) 3.00 -119 106 104 114 0.82", "O 105 (Ga3) 3.00 5.05 5.20 4.87 5.39 0.12", "Ga 50 (4 O) 3.20 -13.9 -15.6 -15.5 -16.2 0.89", "In 11 (5 O) 3.46 -344 -335 -332 -353 0.12", "Ga 44 (5 O) 3.56 -24.5 -23.4 -23.6 -24.2 0.82", "Ga 43 (5 O) 3.67 13.5 6.7 6.7 6.7 0.49", "O 154 (In3) 3.78 5.78 5.61 5.22 5.88 0.34", "O 98 (In2GaZn) 3.82 3.75 3.05 2.89 3.15 0.82", "O 76 (InGa2Zn) 3.86 3.36 3.20 -3.12 3.26 1.00", "O 108 (In2GaZn) 3.91 3.37 3.11 2.86 3.29 0.52", "Zn 64 (5 O) 3.93 -27.8 -24.5 -24.8 -25.5 0.58"]}, "run_times": ["r²SCAN ground state, with core levels and field gradients, in VASP, 2 runs (168 to 169 atoms): 625 to 666 s each on 16 vCPUs (AMD EPYC, Intel Xeon).", "LAK ground state, with core levels and field gradients, in VASP (169 atoms): 837 s on 16 vCPUs (AMD EPYC).", "HSE06 ground state, with core levels and field gradients, in VASP (169 atoms): 3,689 s on 16 vCPUs (AMD EPYC)."]}